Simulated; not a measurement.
{"formula": "BiMg2AlO6", "space_group": "R3", "property": "large polarons", "method": {"name": "r²SCAN, by Fröhlich's model and Feynman's solution of it, from the band masses, the Born charges and the vibrations at Γ", "program": "dft", "known_error": "In our tests on six simple semiconductors and halides, the electrons' coupling lay within 20% of the value that follows from measurements in five (listed by Devreese, arXiv:cond-mat/0004497) and was half of it in CuCl (whose measured phonon we took from memory), and holes, edges of d or f bands and compounds of Pb, Bi or Po weren't tested."}, "notes": ["Spin–orbit coupling is left out. Where an edge is made of the levels of Bi, other than s levels, it can change that carrier's mass severalfold, and the other values change with the mass.", "Masses are in electron masses, at the polar phonons' energy from each band edge, and α is the Fröhlich coupling. The model leaves out short-range forces, which can trap a carrier whatever its α.", "Here k is in the reciprocal vectors of the cell that is given.", "The remaining notes are on the crystal's structure and ground state.", "The gap in r²SCAN is typically 20 to 30% too narrow, by our tests."], "structure": {"cell": {"a": 5.16, "c": 13.778}, "sites": [["Bi", "3a", 0, 0, 0], ["Mg", "3a", 0, 0, 0.2084], ["Mg", "3a", 0, 0, 0.7125], ["Al", "3a", 0, 0, 0.5014], ["O", "9b", 0.0078, 0.641, 0.7715], ["O", "9b", 0.0443, 0.3807, 0.2651]], "relaxed_in": "r²SCAN", "starting_structure": "a calculated one from the Alexandria database"}, "values": {"electron_frohlich_coupling": 1.37, "electron_polaron_binding_meV": 108, "electron_polaron_mass_m_e": 0.63, "hole_frohlich_coupling": 4.25, "hole_polaron_binding_meV": 352, "hole_polaron_mass_m_e": 14, "mean_longitudinal_polar_phonon_meV": 78}, "ground_state": {"method": "r²SCAN", "program": "dft", "energy_above_hull_meV_per_atom": 50, "magnetic_order": "none"}, "notes_on_the_results": {"notes": ["ε∞ is 4.24 and ε₀ is 11.9, and 1/ε∞ − 1/ε₀, as a mean over directions, is 0.152. The longitudinal polar modes that screen most lie between 53 and 87 meV.", "Electrons, at Γ: the conductivity mass is 0.49, and α uses ⟨√m⟩² = 0.46. Summed over the polar modes, α is 1.37, and with a mean phonon of 78 meV the length √(ħ/2mω) is 10.3 Å. The polaron is bound by 108 meV, and its mass is 0.63.", "Holes, at a point near k = (0.14, 0.14, 0): the conductivity mass is 4.6, and α uses ⟨√m⟩² = 4.5. Summed over the polar modes, α is 4.25, and with a mean phonon of 78 meV the length √(ħ/2mω) is 3.3 Å. The polaron is bound by 352 meV, and its mass is 14. With the band's anisotropy, the coupling adds to the polaron's mass, to first order, as α = 4.71 would in a round band. By direction and band, the masses run from about 2.7 to 9.7 or more, so one mass stands for them only roughly. So heavy a carrier, with so short a length, may really be a small polaron, which this model doesn't describe. The band is no ellipsoid, and by a rough estimate its warping could change the polaron's mass by a tenth to a fifth. Another valley at the zone-boundary point k = (0, 0.5, 1), 0.14 eV further from the gap, is left out.", "Each band within 0.12 eV of an edge is calculated out to 0.4 Å⁻¹ from it, and interpolated smoothly between the calculated directions. The conductivity mass is from the carriers' mean squared speed in those bands, by Boltzmann's weights. Their kT is set to two fifths of the phonons' energy, so that a parabolic band's current would be carried at that energy.", "For the coupling and the range of masses, a band is taken as a parabola in each direction, which understates α and the polaron's mass where it flattens further out. Where it doesn't reach the phonons' energy, the parabola is fitted where it comes nearest to that, and is rough. In the coupling, a split-off band counts by its Boltzmann factor at 300 K, or is left out if it's over 0.04 eV away and flat in some direction. A polaron's mass is the conductivity mass times the factor that Feynman's whole solution gives for the ellipsoid that best fits its band."]}, "run_times": {"this_property": ["r²SCAN DFPT Γ-point phonons, permittivity and Born charges with their ground state (10 atoms, 162 k-points, further k-points of its own for the field's response): 25 s on 16 vCPUs (Intel Xeon).", "r²SCAN single point with band energies, 4 runs (10 atoms, 98 k-points): from 9 s (bands at 22 k-points) to 25 s (bands at 77 k-points) on 4 vCPUs (Intel Xeon), summing to 57 s.", "r²SCAN single point with band energies (10 atoms, 98 k-points, bands at 393 k-points): 10 s on 16 vCPUs (AMD EPYC).", "r²SCAN single point with band energies, 3 runs (10 atoms, 98 k-points, bands at 15 k-points): 7 to 19 s each on 4 vCPUs (Intel Xeon), summing to 38 s.", "Together these used 16 vCPU-minutes."]}}